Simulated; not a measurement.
{"formula": "NiSi3P4", "space_group": "I-42m", "property": "infrared spectrum", "method": {"name": "r²SCAN, from the harmonic vibrations at Γ and the Born charges", "program": "dft", "known_error": "In our tests of r²SCAN on 200 measured infrared and Raman lines of 41 crystals, half of the frequencies were within 1.6% and nine in ten within 7%, soft ones worst, but no intensity was compared with a measurement."}, "notes": ["By symmetry, the optical modes are 2A1 + 2B1, seen in Raman spectra alone; 4B2 + 6E, seen in both Raman and infrared spectra; and A2, seen in neither.", "Only a few kinds of bond are examined in naming a mode's motion, so it may also stretch others.", "The lines are at their harmonic, transverse frequencies. Stability away from Γ wasn't calculated. Intensities are areas, averaged over directions and for a mole of the formula as it's written. A relative one has the largest as 100, and is null where symmetry forbids the line. Brackets give the direction of the field that is absorbed. Only the main shares of the kinetic energy are given."], "caution": "The crystal's structure or ground state is in some doubt; see the notes after the results.", "values": {"infrared_active_lines": 10, "strongest_line_cm-1": 501, "its_intensity_km_per_mol": 927, "total_intensity_km_per_mol": 2606, "highest_polar_longitudinal_frequency_cm-1": 519, "lines": [{"frequency_cm-1": 149, "symmetry": "E (⊥ c)", "relative_intensity": 15, "raman_active": true, "kinetic_energy": "P 40%, Ni 32%, Si 28%"}, {"frequency_cm-1": 192, "symmetry": "B2 (∥ c)", "relative_intensity": 10, "raman_active": true, "kinetic_energy": "Ni 48%, P 27%, Si 25%"}, {"frequency_cm-1": 208, "symmetry": "B1", "relative_intensity": null, "raman_active": true, "kinetic_energy": "Si 61%, P 39%"}, {"frequency_cm-1": 213, "symmetry": "E (⊥ c)", "relative_intensity": 0, "raman_active": true, "kinetic_energy": "P 48%, Si 45%"}, {"frequency_cm-1": 311, "symmetry": "E (⊥ c)", "relative_intensity": 47, "raman_active": true, "kinetic_energy": "Si 38%, Ni 34%, P 28%", "motion": "stretches Ni–P"}, {"frequency_cm-1": 322, "symmetry": "B2 (∥ c)", "relative_intensity": 19, "raman_active": true, "kinetic_energy": "P 39%, Si 33%, Ni 28%", "motion": "stretches Ni–P"}, {"frequency_cm-1": 345, "symmetry": "A2", "relative_intensity": null, "raman_active": false, "kinetic_energy": "P 100%"}, {"frequency_cm-1": 374, "symmetry": "A1", "relative_intensity": null, "raman_active": true, "kinetic_energy": "P 100%"}, {"frequency_cm-1": 402, "symmetry": "A1", "relative_intensity": null, "raman_active": true, "kinetic_energy": "P 100%"}, {"frequency_cm-1": 432, "symmetry": "E (⊥ c)", "relative_intensity": 0, "raman_active": true, "kinetic_energy": "Si 54%, P 42%", "motion": "stretches Si–P"}, {"frequency_cm-1": 453, "symmetry": "E (⊥ c)", "relative_intensity": 18, "raman_active": true, "kinetic_energy": "Si 50%, P 49%", "motion": "stretches Si–P"}, {"frequency_cm-1": 464, "symmetry": "B1", "relative_intensity": null, "raman_active": true, "kinetic_energy": "P 61%, Si 39%", "motion": "stretches Si–P"}, {"frequency_cm-1": 479, "symmetry": "B2 (∥ c)", "relative_intensity": 21, "raman_active": true, "kinetic_energy": "Si 53%, P 46%", "motion": "stretches Si–P"}, {"frequency_cm-1": 501, "symmetry": "E (⊥ c)", "relative_intensity": 100, "raman_active": true, "kinetic_energy": "Si 53%, P 46%", "motion": "stretches Si–P"}, {"frequency_cm-1": 507, "symmetry": "B2 (∥ c)", "relative_intensity": 50, "raman_active": true, "kinetic_energy": "Si 57%, P 42%", "motion": "stretches Si–P"}]}, "structure": {"cell": {"a": 5.17, "c": 10.368}, "sites": [["Ni", "2a", 0, 0, 0], ["Si", "2b", 0, 0, 0.5], ["Si", "4d", 0, 0.5, 0.25], ["P", "8i", 0.2412, 0.2412, 0.1186]], "relaxed_in": "r²SCAN", "starting_structure": "a measured one from the Crystallography Open Database"}, "ground_state": {"method": "r²SCAN", "program": "dft", "energy_above_hull_meV_per_atom": 0, "magnetic_order": "none"}, "notes_on_the_results": {"notes": ["The Born charges, as means over directions and each element's atoms, are −3.11 for Ni, 2.15 for Si and −0.83 for P. A line's dipole needn't follow from the mean Born charges, since their principal values run from −1.84 to 0.58 for P.", "The remaining notes are on the crystal's structure and ground state.", "In r²SCAN, a gap as narrow as this crystal's is often half the real one, or less."]}, "run_times": {"this_property": ["r²SCAN DFPT Γ-point phonons, permittivity and Born charges with their ground state (8 atoms, 245 k-points, 1,176-point k-mesh for the density and further k-points of its own for the field's response): 49 s on 16 vCPUs (AMD EPYC)."]}}